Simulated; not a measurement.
{"formula": "Sr3GeO", "space_group": "Pm-3m", "property": "refractive index and optical absorption", "method": {"name": "r²SCAN with spin–orbit coupling, by independent particles, with the shift that would give HSE06's gap without the coupling, and without excitons, local fields or phonons", "program": "dft"}, "notes": ["Optical spectrum by independent particles, in the DFT code with r²SCAN and spin–orbit coupling, on the structure that r²SCAN+rVV10 relaxed, without excitons, local fields or phonons. Each transition is smeared by 0.1 eV, which limits how well an onset is placed."], "caution": "Some of these results are doubtful; see the notes after them.", "values": {"refractive_index_at_589_nm": null, "onset_of_direct_absorption_at_1_per_μm_eV": null}, "structure": {"cell": {"a": 5.022}, "sites": [["Sr", "3c", 0, 0.5, 0.5], ["Ge", "1a", 0, 0, 0], ["O", "1b", 0.5, 0.5, 0.5]], "relaxed_in": "r²SCAN+rVV10", "starting_structure": "a calculated one from the Open Quantum Materials Database"}, "ground_state": {"method": "r²SCAN+rVV10", "program": "dft", "energy_above_hull_meV_per_atom": 13, "magnetic_order": "none"}, "notes_on_the_results": {"notes": ["Since the unshifted direct gap with the coupling is so narrow, none of the figures in these notes is given as a value.", "Every transition is moved up by 0.15 eV, which without the coupling would make the least direct gap 0.24 eV, as in HSE06. The coupling narrows r²SCAN's least direct gap by 0.05 eV, to 0.04 eV, which the shift makes 0.19 eV. It narrows r²SCAN's band gap by 0.05 eV, and the same change turns the 0.24 eV in HSE06 into 0.19 eV.", "Averaged over polarisations, absorption reaches 1 per μm (10⁴ cm⁻¹) at 0.19 eV, which is at the band gap of 0.19 eV, and 10 per μm at 0.99 eV. At 589 nm (2.10 eV) it is 29 per μm.", "Up to 7 eV, the mean ε₂ has peaks of 11 at 3.1 eV and 6.8 at 4.8 eV.", "With the ions held, the mean permittivity is 36.69 in the static limit, for a long-wave index of 6.06. At 589 nm the refractive index is 3.12. That photon's energy lies above the direct gap, so the index there is the real part of a complex one, and can change fast with the wavelength. The index doesn't rise from 656 nm to 486, where it is 3.20 and 3.17, so it has no Abbe number.", "Sunlight (AM1.5G) offers 69.0 mA/cm² above the band gap of 0.19 eV, of which a film 500 nm thick on a mirror, with no reflection at its front, absorbs 69.0. With only the radiative loss of a perfect absorber with that gap, the film's efficiency would be 1.1%.", "Without the coupling, by the same functional and shift, absorption would reach 1 per μm at 0.24 eV, which is at its band gap of 0.24 eV; at 589 nm the absorption would be 28 per μm and the index 3.14; the film's efficiency would be 2.6%.", "The shift exceeds the unshifted direct gap with the coupling, so the strength of the absorption near the edge is uncertain. With the coupling the unshifted direct gap is under 0.15 eV. In this sum one k-point at so narrow a gap stands for its whole cell of the mesh, or is missed, so the absorption near the edge and the permittivity can be out several times over.", "The remaining notes are on the crystal's structure and ground state.", "The crystal lies 13 meV per atom above another structure of this formula, a measured one (COD 1535973) in space group Pnma.", "In r²SCAN+rVV10, a gap as narrow as this crystal's is often half the real one, or less."], "on_the_method": {"known_error": "Our tests don't cover a spectrum that fails its checks."}}, "run_times": {"this_property": ["r²SCAN single point, 2 runs (5 atoms): 6 s (5×5×5 k-mesh) and 7 s (686 k-points) on 4 vCPUs (AMD EPYC).", "r²SCAN single point with band energies, 4 runs (5 atoms, 500 k-points): from 5 s (bands at 3 k-points) to 10 s (bands at 100 k-points) on 4 vCPUs (AMD EPYC), summing to 28 s.", "HSE06 single point (5 atoms, 108 k-points): 8 s on 16 vCPUs (AMD EPYC).", "HSE06 single point with band energies, 3 runs (5 atoms, 108 k-points, bands at 2 k-points): 10 to 11 s each on 16 vCPUs (AMD EPYC), summing to 32 s.", "r²SCAN+SOC single point with band energies (5 atoms, 256 k-points, with a search for the band edges over many further k-points): 9 s on 16 vCPUs (AMD EPYC).", "r²SCAN+SOC ground state and band symmetries (5 atoms, 6×6×6 k-mesh): 11 s on 16 vCPUs (AMD EPYC).", "r²SCAN+SOC single point with independent-particle optics (5 atoms, 256 k-points, 32,000-point k-mesh for the optics, 78 empty bands): 9.6 min on 16 vCPUs (AMD EPYC).", "r²SCAN single point with independent-particle optics (5 atoms, 256 k-points, 32,000-point k-mesh for the optics, 39 empty bands): 46 s on 16 vCPUs (AMD EPYC).", "r²SCAN single point with independent-particle optics (5 atoms, 500 k-points, 39 empty bands): 1.8 min on 4 vCPUs (AMD EPYC).", "Together these used 3.2 vCPU-hours."]}}